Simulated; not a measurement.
{"formula": "Sr3(PO4)2", "space_group": "P2_1/c", "property": "orbital make-up of the electronic states", "method": {"name": "r²SCAN, with Löwdin's projections of the states", "program": "our DFT code", "known_error": "In our tests on 61 crystals, our DFT code and VASP agreed within 0.05 eV on a centre and 1 point on a share nine times in ten, but another choice of orbitals often changes a share by 10 to 60% of itself, and typically moves a centre by 0.1 eV, or by 0.3 for an early metal's d and 0.7 for a metal's p."}, "notes": ["Our DFT code projects the states on free atoms' orbitals, made orthogonal by Löwdin's method, and our own script averages over energy, so counts and shares are approximate.", "A shell's centre is the mean energy of the middle 80% of its filled states, over all its element's atoms, and its marks are the means around their 10% and 90% points. Its count includes its share of the bonds, so a formally empty shell has one too.", "What a shell has below the lowest energy that is counted, as in the 2s bands of N, O and F, is left out, so its count can be short.", "Energies are from the valence-band top, and states are counted down to −12 eV. A shell may have gaps between its marks, so its centre is a mean and needn't be a level. Weight in a distant band can pull a mark far out, and the centre too.", "The shares of the highest filled and the lowest empty state are means over any states that are degenerate with them. Those within 0.3 eV can differ, since a flatter band nearby can outweigh that state.", "The empty d shell of Sr is projected on for the shares, and not for the counts.", "The d shell of Sr is wide enough to take in part of the neighbours' states, so its weight in the filled states can be too high.", "The remaining notes are on the crystal's structure and ground state.", "The gap in r²SCAN is typically 20 to 30% too narrow, by our tests."], "caution": "Some of these results are doubtful; see the notes after them.", "structure": {"cell": {"a": 5.44, "b": 9.533, "c": 10.028, "beta": 118.65}, "sites": [["Sr", "2a", 0, 0, 0], ["Sr", "4e", 0.0571, 0.1332, 0.6569], ["P", "4e", 0.3267, 0.6725, 0.2504], ["O", "4e", 0.1818, 0.6006, 0.3334], ["O", "4e", 0.2063, 0.678, 0.7025], ["O", "4e", 0.2596, 0.5838, 0.1084], ["O", "4e", 0.3559, 0.1818, 0.1443]], "relaxed_in": "r²SCAN", "starting_structure": "a guess, made by putting other elements into another crystal's structure, and relaxing or resizing it with learned potentials"}, "values": {"filled_shells": {"P 3p": {"electrons_per_atom": 1.0, "centre_eV": -4.43, "lower_mark_eV": -4.7, "upper_mark_eV": -2.9}, "O 2p": {"electrons_per_atom": 5.1, "centre_eV": -2.14, "lower_mark_eV": -5.0, "upper_mark_eV": -0.2}}, "shares_within_0.3_eV_of_the_valence_band_top_percent": {"O 2p": 97, "Sr 4d": 2, "the rest": 1}, "shares_within_0.3_eV_of_the_conduction_band_bottom_percent": {"Sr 4d": 9, "O 2p": 2, "the rest": 89}, "shares_of_the_highest_filled_state_percent": {"O 2p": 98, "Sr 4d": 1, "the rest": 1}, "shares_of_the_lowest_empty_state_percent": {"Sr 4d": 7, "the rest": 92}}, "ground_state": {"method": "r²SCAN", "program": "our DFT code", "energy_above_hull_meV_per_atom": 99, "magnetic_order": "none"}, "notes_on_the_results": {"notes": ["The rest of the states lies in shells that aren't named, such as most elements' outer s, or in no orbital, as between the atoms. At the conduction-band bottom it is so large that the named shells are a poor description. Most metals' empty p shells aren't projected on, so their neighbours' counts and shares take in part of that weight.", "The remaining notes are on the crystal's structure and ground state.", "The crystal lies 99 meV per atom above another structure of this formula, a measured one (COD 1529463) in space group R-3m."]}, "run_times": {"this_property": ["Our DFT code, r²SCAN single point with density of states, 2 runs (26 atoms, 45 k-points, 420-point k-mesh for the density of states): 57 to 62 s each on 16 vCPUs (AMD EPYC).", "Of these, the runs added for the analysis of the shells (methods run: r²SCAN) used 17 vCPU-minutes.", "Of these, the runs added for the analysis of the band edges (methods run: r²SCAN) used 15 vCPU-minutes.", "A calculation may also rest on runs that weren't added for it."]}}